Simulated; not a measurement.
{"formula": "CsAgBr2", "space_group": "Cmcm", "property": "infrared spectrum", "method": {"name": "r²SCAN+rVV10, from the harmonic vibrations at Γ and the Born charges, with the response to a field in r²SCAN", "program": "dft", "known_error": "In our tests of r²SCAN on 200 measured infrared and Raman lines of 41 crystals, half of the frequencies were within 1.6% and nine in ten within 7%, soft ones worst, but no intensity was compared with a measurement."}, "notes": ["By symmetry, the optical modes are 4Ag + 4B1g + 4B3g, seen in Raman spectra alone; and 3B1u + 3B2u + 3B3u, seen in infrared spectra alone.", "Only a few kinds of bond are examined in naming a mode's motion, so it may also stretch others.", "The lines are at their harmonic, transverse frequencies. Stability away from Γ wasn't calculated. Intensities are areas, averaged over directions and for a mole of the formula as it's written. A relative one has the largest as 100, and is null where symmetry forbids the line. Brackets give the direction of the field that is absorbed. Only the main shares of the kinetic energy are given.", "The remaining notes are on the crystal's structure and ground state.", "r²SCAN+rVV10 puts Cu's and Ag's filled d levels too high, so such a compound's gap is typically 1 to 2 eV too narrow, and can close."], "values": {"infrared_active_lines": 9, "strongest_line_cm-1": 65, "its_intensity_km_per_mol": 70.5, "total_intensity_km_per_mol": 206, "highest_polar_longitudinal_frequency_cm-1": 159, "lines": [{"frequency_cm-1": 25, "symmetry": "B1u (∥ c)", "relative_intensity": 0, "raman_active": false, "kinetic_energy": "Ag 40%, Cs 33%, Br 27%"}, {"frequency_cm-1": 35, "symmetry": "B3g", "relative_intensity": null, "raman_active": true, "kinetic_energy": "Cs 59%, Ag 23%, Br 18%"}, {"frequency_cm-1": 36, "symmetry": "B3u (∥ a)", "relative_intensity": 2, "raman_active": false, "kinetic_energy": "Br 41%, Ag 41%, Cs 17%"}, {"frequency_cm-1": 38, "symmetry": "B1g", "relative_intensity": null, "raman_active": true, "kinetic_energy": "Cs 47%, Br 31%, Ag 22%"}, {"frequency_cm-1": 38, "symmetry": "Ag", "relative_intensity": null, "raman_active": true, "kinetic_energy": "Cs 45%, Br 32%, Ag 23%"}, {"frequency_cm-1": 39, "symmetry": "B3g", "relative_intensity": null, "raman_active": true, "kinetic_energy": "Ag 70%, Cs 18%"}, {"frequency_cm-1": 46, "symmetry": "B1g", "relative_intensity": null, "raman_active": true, "kinetic_energy": "Ag 56%, Br 37%"}, {"frequency_cm-1": 60, "symmetry": "B1g", "relative_intensity": null, "raman_active": true, "kinetic_energy": "Br 49%, Cs 45%"}, {"frequency_cm-1": 63, "symmetry": "B2u (∥ b)", "relative_intensity": 24, "raman_active": false, "kinetic_energy": "Cs 66%, Ag 18%, Br 16%"}, {"frequency_cm-1": 65, "symmetry": "B1u (∥ c)", "relative_intensity": 100, "raman_active": false, "kinetic_energy": "Br 61%, Ag 25%", "motion": "stretches Ag–Br"}, {"frequency_cm-1": 70, "symmetry": "Ag", "relative_intensity": null, "raman_active": true, "kinetic_energy": "Cs 44%, Ag 35%, Br 22%"}, {"frequency_cm-1": 70, "symmetry": "B3u (∥ a)", "relative_intensity": 36, "raman_active": false, "kinetic_energy": "Br 50%, Cs 49%"}, {"frequency_cm-1": 81, "symmetry": "B1u (∥ c)", "relative_intensity": 0, "raman_active": false, "kinetic_energy": "Br 73%, Cs 19%", "motion": "stretches Ag–Br"}, {"frequency_cm-1": 84, "symmetry": "B3g", "relative_intensity": null, "raman_active": true, "kinetic_energy": "Br 77%, Cs 23%"}, {"frequency_cm-1": 102, "symmetry": "Ag", "relative_intensity": null, "raman_active": true, "kinetic_energy": "Br 82%"}, {"frequency_cm-1": 112, "symmetry": "B2u (∥ b)", "relative_intensity": 19, "raman_active": false, "kinetic_energy": "Br 80%, Ag 20%", "motion": "stretches Ag–Br"}, {"frequency_cm-1": 116, "symmetry": "B3u (∥ a)", "relative_intensity": 58, "raman_active": false, "kinetic_energy": "Br 69%, Ag 30%", "motion": "stretches Ag–Br"}, {"frequency_cm-1": 126, "symmetry": "B3g", "relative_intensity": null, "raman_active": true, "kinetic_energy": "Br 92%", "motion": "stretches Ag–Br"}, {"frequency_cm-1": 137, "symmetry": "B1g", "relative_intensity": null, "raman_active": true, "kinetic_energy": "Br 82%, Ag 17%", "motion": "stretches Ag–Br"}, {"frequency_cm-1": 142, "symmetry": "B2u (∥ b)", "relative_intensity": 53, "raman_active": false, "kinetic_energy": "Br 65%, Ag 35%", "motion": "stretches Ag–Br"}, {"frequency_cm-1": 156, "symmetry": "Ag", "relative_intensity": null, "raman_active": true, "kinetic_energy": "Br 65%, Ag 35%", "motion": "stretches Ag–Br"}]}, "structure": {"cell": {"a": 4.55, "b": 19.897, "c": 5.836}, "sites": [["Cs", "4c", 0, 0.0842, 0.25], ["Ag", "4c", 0, 0.2999, 0.25], ["Br", "4c", 0, 0.4324, 0.25], ["Br", "4c", 0, 0.7239, 0.25]], "relaxed_in": "r²SCAN+rVV10", "starting_structure": "a measured one from the Crystallography Open Database"}, "ground_state": {"method": "r²SCAN+rVV10", "program": "dft", "energy_above_hull_meV_per_atom": 0, "magnetic_order": "none"}, "notes_on_the_results": {"notes": ["The Born charges, as means over directions and each element's atoms, are 1.34 for Cs, 1.24 for Ag and −1.29 for Br."]}, "run_times": {"this_property": ["r²SCAN+rVV10 finite-difference Γ-point phonons with their ground state (8 atoms, 60 k-points): 31 s on 16 vCPUs (AMD EPYC).", "r²SCAN DFPT permittivity and Born charges with their ground state (8 atoms, 60 k-points, further k-points of its own for the field's response): 14 s on 16 vCPUs (AMD EPYC).", "Together these used 12 vCPU-minutes."]}}